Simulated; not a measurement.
{"material": "Co(0001) on In₂O₃(01−12) (corundum structure)", "family": "metal films on oxides and halides", "design": {"metal": "Co(0001)", "substrate": "rh-In2O3(01-12)"}, "interface": "Co(0001) on In₂O₃(01−12) (corundum structure)", "metal_structure": "hcp", "model": "A clean film on a clean face, at 0 K. It is strained to a common cell with at least six of its atoms to a layer, and never to a smaller one or a multiple of that, even where the two lattices match, so it usually meets the face at many different sites. The work of adhesion is the work to part them, or twice the metal's surface energy if that is less. The contact angle follows from it by the Young–Dupré equation.", "method": "r²SCAN+rVV10 with PAW at 450 eV, in the DFT code. The learned potential PET-MAD searched for the face's reconstruction and the film's placing, and DFT relaxed the lowest that it found, with the ceramic's lower half held and the film's outer layers rigid. There is no dipole correction. Each material's crystal and surface energy, and an insulator's band edges, were calculated once beforehand, and aren't among this design's timed runs.", "check_against_measurements": {"summary": "The work of adhesion was compared with published wetting, mostly read at second hand (Harding 1970, Ogino 1973, Li 1992, Gladkikh 2015, and others). Nearly all is of liquid drops, whose works were divided by 0.78, the median ratio of the liquids' measured tensions to the calculated surface energies. On 46 pairs, changes were 0.73 J/m² off, against 0.84 for predicting none, but changes of substrate alone were no better than predicting none, and Fe, Co and Ni on silica came out about 1 J/m² too low. So the least change is supported only for a change of metal. A single contact angle, fitted to all pairs, does better, at 0.60. Pairs that reacted in the laboratory were left out, though some are allowed here, such as Ti on MgO. The angle was not scored, and the height and the barrier are unchecked. Three pairs that were found later, on Y₂O₃ and BaTiO₃, were missed by 0.4 to 0.6 J/m², and leave those figures nearly as they are. Only 16 of the listed crystals were compared, so the rest are unchecked, as are films of Sb, Bi and compounds.", "properties": {"work of adhesion": {"bar": "missed, with an error in a change of 0.73 J/m² where at most 0.45 was allowed, and 73% of signs right where 80% were needed", "least_change_taken_as_resolved": "0.8 J/m²"}}, "failed": {"a work of adhesion's change between two substrates": "an error in a change of 0.68 J/m², against a bar of 0.45 and 0.60 for predicting no change"}}, "warnings": ["A barrier below about 1 eV may be no barrier at all, since r²SCAN's Fermi level stops near its own conduction edge, which lies up to 0.8 eV below HSE06's.", "The pair was screened for reactions by a potential with no spin, which can miss this metal's."], "caution": "Some of these results are doubtful; see the notes after them.", "work_of_adhesion_J_per_m2": 2.04, "work_to_part_J_per_m2": 2.04, "work_to_part_before_sides_relax_J_per_m2": 3.22, "work_to_part_by_PET_MAD_J_per_m2": 2.12, "contact_angle_degrees": 102, "metal_surface_energy_J_per_m2": 2.55, "ceramic_surface_energy_mean_of_both_faces_J_per_m2": 1.52, "first_layer_above_highest_ceramic_atom_angstrom": 1.43, "first_layer_to_nearest_ceramic_atom": {"Co–O": {"least_angstrom": 1.96, "mean_angstrom": 2.45}, "Co–In": {"least_angstrom": 2.52, "mean_angstrom": 2.81}}, "in_the_top_angstrom_of_a_cell_of_the_bare_face": "2 O and 2 In", "area_angstrom2": 127.1, "film_principal_strains": [0.0641, -0.013], "angle_as_laid_between_film_shortest_in_plane_bond_and_face_shortest_repeat_degrees": 22.8, "k_mesh": [3, 2, 1], "electron_barrier_with_HSE06_edges_eV": -0.35, "ceramic_HSE06_gap_on_its_mesh_eV": 2.8, "barrier_range_over_the_middle_atoms_eV": 0.39, "barrier_definition": "The bulk's HSE06 conduction edge, lined up on the electrostatic potential at the slab's middle atoms, less the slab's r²SCAN+rVV10 Fermi level. The range is the span of those atoms' line-ups. That span is between single sites of a thin, relaxed slab, and isn't the mean's error. In 173 test designs the innermost atoms alone moved the mean by at most about 0.25 eV.", "bulk_HSE06_and_r2SCAN_edges_seconds_on_16_CPUs": 55, "structure_relaxed_by_PET_MAD": {"cell_angstrom": [[10.995, 0.0, 0.0], [0.0, 11.556, 0.0], [0.0, 0.0, 29.085]], "elements": ["O", "O", "O", "O", "O", "O", "O", "O", "In", "In", "In", "In", "In", "In", "In", "In", "O", "O", "O", "O", "O", "O", "O", "O", "In", "In", "In", "In", "In", "In", "In", "In", "O", "O", "O", "O", "O", "O", "O", "O", "O", "O", "O", "O", "O", "O", "O", "O", "In", "In", "In", "In", "In", "In", "In", "In", "O", "O", "O", "O", "O", "O", "O", "O", "In", "In", "In", "In", "In", "In", "In", "In", "O", "O", "O", "O", "O", "O", "O", "O", "O", "O", "O", "O", "O", "O", "O", "O", "In", "In", "In", "In", "In", "In", "In", "In", "O", "O", "O", "O", "O", "O", "O", "O", "In", "In", "In", "In", "In", "In", "In", "In", "O", "O", "O", "O", "O", "O", "O", "O", "Co", "Co", "Co", "Co", "Co", "Co", "Co", "Co", "Co", "Co", "Co", "Co", "Co", "Co", "Co", "Co", "Co", "Co", "Co", "Co", "Co", "Co", "Co", "Co", "Co", "Co", "Co", "Co", "Co", "Co", "Co", "Co", "Co", "Co", "Co", "Co", "Co", "Co", "Co", "Co", "Co", "Co", "Co", "Co", "Co", "Co", "Co", "Co", "Co", "Co", "Co", "Co", "Co", "Co", "Co", "Co", "Co", "Co", "Co", "Co", "Co", "Co", "Co", "Co", "Co", "Co", "Co", "Co", "Co", "Co", "Co", "Co", "Co", "Co", "Co", "Co", "Co", "Co", "Co", "Co", "Co", "Co", "Co", "Co", "Co", "Co", "Co", "Co", "Co", "Co", "Co", "Co"], "positions_angstrom": [[1.928, 4.714, 5.5], [1.928, 10.492, 5.5], [7.425, 4.714, 5.5], [7.425, 10.492, 5.5], [0.818, 1.825, 5.5], [0.818, 7.603, 5.5], [6.315, 1.825, 5.5], [6.315, 7.603, 5.5], [2.625, 0.891, 5.866], [2.625, 6.669, 5.866], [8.123, 0.891, 5.866], [8.123, 6.669, 5.866], [0.12, 3.78, 5.866], [0.12, 9.558, 5.866], [5.617, 3.78, 5.866], [5.617, 9.558, 5.866], [4.381, 5.388, 6.536], [4.381, 11.166, 6.536], [9.879, 5.388, 6.536], [9.879, 11.166, 6.536], [3.861, 2.499, 6.536], [3.861, 8.277, 6.536], [9.359, 2.499, 6.536], [9.359, 8.277, 6.536], [2.764, 4.092, 7.462], [2.764, 9.87, 7.462], [8.262, 4.092, 7.462], [8.262, 9.87, 7.462], [10.976, 1.202, 7.462], [10.976, 6.981, 7.462], [5.479, 1.202, 7.462], [5.479, 6.981, 7.462], [1.924, 0.398, 7.88], [1.924, 6.176, 7.88], [7.422, 0.398, 7.88], [7.422, 6.176, 7.88], [0.821, 3.287, 7.88], [0.821, 9.066, 7.88], [6.318, 3.287, 7.88], [6.318, 9.066, 7.88], [4.673, 1.434, 9.427], [4.673, 7.212, 9.427], [10.171, 1.434, 9.427], [10.171, 7.212, 9.427], [3.571, 4.324, 9.427], [3.571, 10.102, 9.427], [9.068, 4.324, 9.427], [9.068, 10.102, 9.427], [0.0, 3.504, 9.801], [0.0, 9.282, 9.801], [5.497, 3.504, 9.801], [5.497, 9.282, 9.801], [2.747, 0.615, 9.801], [2.747, 6.393, 9.801], [8.244, 0.615, 9.801], [8.244, 6.393, 9.801], [1.629, 2.204, 10.639], [1.629, 7.982, 10.639], [7.126, 2.204, 10.639], [7.126, 7.982, 10.639], [1.12, 5.093, 10.639], [1.12, 10.871, 10.639], [6.617, 5.093, 10.639], [6.617, 10.871, 10.639], [10.992, 0.888, 11.465], [11.005, 6.685, 11.451], [5.496, 0.906, 11.474], [5.488, 6.679, 11.482], [2.764, 3.786, 11.466], [2.742, 9.573, 11.499], [8.239, 3.79, 11.452], [8.236, 9.582, 11.465], [4.694, 2.977, 11.803], [4.676, 8.736, 11.814], [10.155, 2.94, 11.783], [10.155, 8.721, 11.802], [3.558, 0.066, 11.819], [3.544, 5.857, 11.812], [9.069, 0.07, 11.832], [9.095, 5.841, 11.791], [1.947, 3.978, 13.487], [1.908, 9.784, 13.555], [7.517, 4.081, 13.498], [7.466, 9.801, 13.485], [0.812, 1.145, 13.508], [0.744, 6.934, 13.54], [6.335, 1.19, 13.441], [6.316, 6.894, 13.509], [2.765, 0.375, 13.748], [2.68, 6.114, 13.725], [8.226, 0.33, 13.764], [8.265, 6.132, 13.678], [11.014, 3.204, 13.651], [10.956, 8.973, 13.711], [5.584, 3.272, 13.702], [5.523, 9.029, 13.72], [4.4, 4.866, 14.454], [4.419, 10.649, 14.51], [9.858, 4.752, 14.532], [9.839, 10.528, 14.557], [3.93, 1.976, 14.493], [3.811, 7.727, 14.484], [9.498, 1.882, 14.561], [9.366, 7.67, 14.619], [3.026, 3.594, 15.518], [2.946, 9.393, 15.54], [8.404, 3.391, 15.535], [8.239, 9.288, 15.56], [-0.044, 0.465, 15.512], [-0.103, 6.275, 15.56], [5.432, 0.728, 15.52], [5.279, 6.503, 15.515], [1.917, 5.498, 15.762], [2.091, 11.492, 15.822], [7.593, 5.963, 16.559], [7.437, 11.533, 15.859], [0.796, 2.716, 16.613], [0.346, 9.029, 16.522], [6.334, 2.864, 15.782], [6.173, 8.532, 15.784], [3.843, 6.81, 17.844], [5.649, 8.487, 17.639], [5.033, 10.89, 17.824], [4.587, 13.338, 17.86], [4.22, 15.876, 17.843], [8.116, 7.261, 17.765], [7.674, 9.744, 18.01], [7.21, 12.166, 17.691], [6.474, 14.76, 17.674], [6.164, 5.747, 17.758], [9.936, 8.794, 17.705], [9.457, 11.366, 17.848], [8.974, 13.856, 17.884], [8.523, 16.375, 17.71], [12.278, 7.938, 17.683], [11.766, 10.351, 17.762], [11.306, 12.94, 17.822], [10.859, 15.405, 17.738], [10.443, 6.278, 17.983], [3.318, 9.282, 17.978], [13.687, 11.849, 17.64], [13.236, 14.406, 17.782], [12.873, 17.007, 17.685], [4.707, 5.682, 19.681], [6.579, 7.272, 19.653], [6.028, 9.737, 19.672], [5.664, 12.214, 19.63], [5.143, 14.75, 19.672], [8.9, 6.189, 19.735], [8.573, 8.617, 19.702], [8.003, 11.266, 19.718], [7.489, 13.721, 19.631], [7.096, 16.146, 19.66], [10.908, 7.733, 19.718], [10.395, 10.208, 19.686], [9.95, 12.698, 19.706], [9.451, 15.298, 19.666], [13.252, 6.761, 19.634], [12.764, 9.217, 19.711], [12.311, 11.736, 19.649], [11.807, 14.272, 19.759], [11.462, 16.68, 19.676], [4.293, 8.135, 19.693], [3.659, 10.828, 19.682], [3.18, 13.227, 19.659], [13.76, 15.778, 19.654], [3.725, 6.844, 21.581], [5.637, 8.351, 21.581], [5.159, 10.864, 21.581], [4.681, 13.376, 21.581], [4.203, 15.888, 21.581], [8.027, 7.346, 21.581], [7.549, 9.859, 21.581], [7.071, 12.371, 21.581], [6.593, 14.883, 21.581], [6.115, 5.839, 21.581], [9.939, 8.854, 21.581], [9.461, 11.366, 21.581], [8.983, 13.878, 21.581], [8.505, 16.391, 21.581], [12.329, 7.849, 21.581], [11.851, 10.361, 21.581], [11.373, 12.873, 21.581], [10.895, 15.386, 21.581], [10.417, 6.342, 21.581], [3.247, 9.356, 21.581], [13.763, 11.868, 21.581], [13.285, 14.381, 21.581], [12.807, 16.893, 21.581], [4.681, 5.672, 23.585], [6.593, 7.179, 23.585], [6.115, 9.691, 23.585], [5.637, 12.203, 23.585], [5.159, 14.716, 23.585], [8.983, 6.174, 23.585], [8.505, 8.686, 23.585], [8.027, 11.198, 23.585], [7.549, 13.711, 23.585], [7.071, 16.223, 23.585], [10.895, 7.681, 23.585], [10.417, 10.194, 23.585], [9.939, 12.706, 23.585], [9.461, 15.218, 23.585], [13.285, 6.676, 23.585], [12.807, 9.189, 23.585], [12.329, 11.701, 23.585], [11.851, 14.213, 23.585], [11.373, 16.726, 23.585], [4.203, 8.184, 23.585], [3.725, 10.696, 23.585], [3.247, 13.208, 23.585], [13.763, 15.721, 23.585]]}, "structure_relaxed_by_DFT": {"cell_angstrom": [[10.995, 0.0, 0.0], [0.0, 11.556, 0.0], [0.0, 0.0, 29.085]], "elements": ["O", "O", "O", "O", "O", "O", "O", "O", "In", "In", "In", "In", "In", "In", "In", "In", "O", "O", "O", "O", "O", "O", "O", "O", "In", "In", "In", "In", "In", "In", "In", "In", "O", "O", "O", "O", "O", "O", "O", "O", "O", "O", "O", "O", "O", "O", "O", "O", "In", "In", "In", "In", "In", "In", "In", "In", "O", "O", "O", "O", "O", "O", "O", "O", "In", "In", "In", "In", "In", "In", "In", "In", "O", "O", "O", "O", "O", "O", "O", "O", "O", "O", "O", "O", "O", "O", "O", "O", "In", "In", "In", "In", "In", "In", "In", "In", "O", "O", "O", "O", "O", "O", "O", "O", "In", "In", "In", "In", "In", "In", "In", "In", "O", "O", "O", "O", "O", "O", "O", "O", "Co", "Co", "Co", "Co", "Co", "Co", "Co", "Co", "Co", "Co", "Co", "Co", "Co", "Co", "Co", "Co", "Co", "Co", "Co", "Co", "Co", "Co", "Co", "Co", "Co", "Co", "Co", "Co", "Co", "Co", "Co", "Co", "Co", "Co", "Co", "Co", "Co", "Co", "Co", "Co", "Co", "Co", "Co", "Co", "Co", "Co", "Co", "Co", "Co", "Co", "Co", "Co", "Co", "Co", "Co", "Co", "Co", "Co", "Co", "Co", "Co", "Co", "Co", "Co", "Co", "Co", "Co", "Co", "Co", "Co", "Co", "Co", "Co", "Co", "Co", "Co", "Co", "Co", "Co", "Co", "Co", "Co", "Co", "Co", "Co", "Co", "Co", "Co", "Co", "Co", "Co", "Co"], "positions_angstrom": [[1.928, 4.714, 5.5], [1.928, 10.492, 5.5], [7.425, 4.714, 5.5], [7.425, 10.492, 5.5], [0.818, 1.825, 5.5], [0.818, 7.603, 5.5], [6.315, 1.825, 5.5], [6.315, 7.603, 5.5], [2.625, 0.891, 5.866], [2.625, 6.669, 5.866], [8.123, 0.891, 5.866], [8.123, 6.669, 5.866], [0.12, 3.78, 5.866], [0.12, 9.558, 5.866], [5.617, 3.78, 5.866], [5.617, 9.558, 5.866], [4.381, 5.388, 6.536], [4.381, 11.166, 6.536], [9.879, 5.388, 6.536], [9.879, 11.166, 6.536], [3.861, 2.499, 6.536], [3.861, 8.277, 6.536], [9.359, 2.499, 6.536], [9.359, 8.277, 6.536], [2.764, 4.092, 7.462], [2.764, 9.87, 7.462], [8.262, 4.092, 7.462], [8.262, 9.87, 7.462], [10.976, 1.202, 7.462], [10.976, 6.981, 7.462], [5.479, 1.202, 7.462], [5.479, 6.981, 7.462], [1.924, 0.398, 7.88], [1.924, 6.176, 7.88], [7.422, 0.398, 7.88], [7.422, 6.176, 7.88], [0.821, 3.287, 7.88], [0.821, 9.066, 7.88], [6.318, 3.287, 7.88], [6.318, 9.066, 7.88], [4.673, 1.434, 9.427], [4.673, 7.212, 9.427], [10.171, 1.434, 9.427], [10.171, 7.212, 9.427], [3.571, 4.324, 9.427], [3.571, 10.102, 9.427], [9.068, 4.324, 9.427], [9.068, 10.102, 9.427], [0.0, 3.504, 9.801], [0.0, 9.282, 9.801], [5.497, 3.504, 9.801], [5.497, 9.282, 9.801], [2.747, 0.615, 9.801], [2.747, 6.393, 9.801], [8.244, 0.615, 9.801], [8.244, 6.393, 9.801], [1.629, 2.204, 10.639], [1.629, 7.982, 10.639], [7.126, 2.204, 10.639], [7.126, 7.982, 10.639], [1.12, 5.093, 10.639], [1.12, 10.871, 10.639], [6.617, 5.093, 10.639], [6.617, 10.871, 10.639], [10.994, 0.896, 11.478], [10.997, 6.693, 11.472], [5.487, 0.9, 11.476], [5.494, 6.68, 11.483], [2.76, 3.786, 11.472], [2.744, 9.574, 11.495], [8.238, 3.796, 11.47], [8.254, 9.574, 11.465], [4.689, 2.975, 11.806], [4.676, 8.744, 11.799], [10.163, 2.956, 11.783], [10.18, 8.748, 11.8], [3.55, 0.079, 11.817], [3.558, 5.852, 11.798], [9.066, 0.092, 11.803], [9.08, 5.85, 11.793], [1.932, 3.998, 13.457], [1.934, 9.806, 13.505], [7.48, 4.084, 13.49], [7.456, 9.81, 13.426], [0.814, 1.175, 13.501], [0.782, 6.965, 13.485], [6.306, 1.165, 13.435], [6.318, 6.897, 13.465], [2.743, 0.349, 13.771], [2.709, 6.133, 13.712], [8.212, 0.332, 13.738], [8.251, 6.126, 13.712], [11.002, 3.23, 13.677], [10.993, 9.0, 13.744], [5.547, 3.242, 13.733], [5.524, 9.043, 13.714], [4.399, 4.85, 14.493], [4.384, 10.638, 14.533], [9.866, 4.792, 14.533], [9.84, 10.584, 14.479], [3.879, 1.952, 14.546], [3.855, 7.731, 14.471], [9.436, 1.928, 14.526], [9.389, 7.678, 14.543], [2.884, 3.606, 15.463], [2.878, 9.33, 15.505], [8.367, 3.462, 15.497], [8.295, 9.284, 15.479], [-0.097, 0.563, 15.463], [-0.075, 6.359, 15.513], [5.445, 0.676, 15.498], [5.371, 6.493, 15.461], [1.951, 5.62, 15.702], [1.956, 11.381, 15.887], [7.539, 5.925, 16.279], [7.484, 11.429, 15.819], [0.875, 2.731, 16.346], [0.486, 8.86, 16.164], [6.335, 2.788, 15.754], [6.259, 8.537, 15.719], [3.822, 6.91, 17.849], [5.686, 8.519, 17.592], [5.127, 10.89, 17.892], [4.581, 13.401, 17.864], [4.248, 15.94, 17.846], [8.136, 7.302, 17.678], [7.655, 9.882, 17.962], [7.185, 12.274, 17.652], [6.537, 14.769, 17.685], [6.195, 5.792, 17.787], [10.019, 8.839, 17.668], [9.538, 11.448, 17.804], [9.002, 13.93, 17.899], [8.496, 16.439, 17.721], [12.327, 7.942, 17.689], [11.859, 10.389, 17.512], [11.345, 12.991, 17.845], [10.922, 15.465, 17.678], [10.462, 6.256, 17.992], [3.35, 9.286, 17.979], [13.768, 11.84, 17.686], [13.3, 14.417, 17.822], [12.879, 17.026, 17.71], [4.725, 5.795, 19.736], [6.597, 7.329, 19.598], [6.118, 9.795, 19.736], [5.695, 12.341, 19.698], [5.164, 14.844, 19.71], [8.933, 6.322, 19.738], [8.56, 8.769, 19.75], [8.018, 11.365, 19.742], [7.541, 13.868, 19.701], [7.078, 16.302, 19.711], [10.91, 7.794, 19.701], [10.422, 10.307, 19.643], [9.937, 12.826, 19.76], [9.495, 15.387, 19.717], [13.29, 6.836, 19.694], [12.747, 9.376, 19.675], [12.319, 11.812, 19.649], [11.852, 14.346, 19.746], [11.472, 16.8, 19.755], [4.28, 8.287, 19.806], [3.703, 10.869, 19.76], [3.211, 13.321, 19.741], [13.765, 15.862, 19.697], [3.764, 6.834, 21.72], [5.676, 8.341, 21.72], [5.198, 10.853, 21.72], [4.72, 13.366, 21.72], [4.242, 15.878, 21.72], [8.066, 7.336, 21.72], [7.588, 9.848, 21.72], [7.11, 12.361, 21.72], [6.632, 14.873, 21.72], [6.154, 5.829, 21.72], [9.978, 8.844, 21.72], [9.5, 11.356, 21.72], [9.022, 13.868, 21.72], [8.544, 16.38, 21.72], [12.368, 7.839, 21.72], [11.89, 10.351, 21.72], [11.412, 12.863, 21.72], [10.934, 15.376, 21.72], [10.456, 6.331, 21.72], [3.286, 9.346, 21.72], [13.802, 11.858, 21.72], [13.324, 14.371, 21.72], [12.846, 16.883, 21.72], [4.72, 5.661, 23.723], [6.632, 7.169, 23.723], [6.154, 9.681, 23.723], [5.676, 12.193, 23.723], [5.198, 14.706, 23.723], [9.022, 6.164, 23.723], [8.544, 8.676, 23.723], [8.066, 11.188, 23.723], [7.588, 13.701, 23.723], [7.11, 16.213, 23.723], [10.934, 7.671, 23.723], [10.456, 10.183, 23.723], [9.978, 12.696, 23.723], [9.5, 15.208, 23.723], [13.324, 6.666, 23.723], [12.846, 9.178, 23.723], [12.368, 11.691, 23.723], [11.89, 14.203, 23.723], [11.412, 16.715, 23.723], [4.242, 8.174, 23.723], [3.764, 10.686, 23.723], [3.286, 13.198, 23.723], [13.802, 15.71, 23.723]]}, "notes_on_the_results": {"known_limit": "The work to part is the strained film's, while the metal's surface energy is the unstrained one. The contact angle, the cap on the work of adhesion and any interface energy therefore mix the two, and may be biased where the strain changes the film's area by over 5%, as it does in this cell. The size of that bias wasn't calculated. The size of a negative barrier is unsure. Such a value says only that this method finds no barrier, with r²SCAN+rVV10's Fermi level above even HSE06's bulk conduction edge. Electrons can then enter the ceramic and bend its bands over 1 to 3 nm, so the value depends on the depth at which it's read, which here is the middle of a thin slab. On TiO₂ and titanates, and less so on NaTaO₃ and WO₃, a negative value may come more from the line-up than from bending, as it depends on which atoms place the edge. Which atoms place the edge correctly wasn't established.", "warnings": ["The ceramic's highest atom, from which the height is taken, is one O that stands 0.58 Å higher than the top of the bare face. It needn't have risen alone."]}, "run_times": ["search of a film's placings with PET-MAD (212 atoms): 270 s on 16 vCPUs (AMD EPYC).", "r²SCAN+rVV10 relaxation of a slab (212 atoms): 2,262 s on 60 vCPUs (AMD EPYC).", "r²SCAN+rVV10 relaxation of a slab, 4 runs (92 to 120 atoms): 59 to 3,361 s each on 16 vCPUs (AMD EPYC).", "r²SCAN+rVV10 levels of a slab (212 atoms): 299 s on 60 vCPUs (AMD EPYC)."]}